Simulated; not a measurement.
{"subject": "Segregation of Ti to the coincidence interface of Mo(110) with two sheets of graphene", "series": ["Guests at the coincidence interface of Mo(110) with two sheets of graphene, in which the guest changes", "Ti at the interfaces of Mo (bcc), in which the other material or the faces that meet changes"], "method": "Plane-wave PAW r²SCAN+rVV10, at a cutoff of 450 eV, with no spin–orbit coupling, zero-point energy or entropy. The periodic cell has 184 sites and one guest for every 1.12 nm² of the interface, 10.4 Å from its images. Its size is fixed, and its second interface, whose atoms are held, is 13.3 Å away across the Mo. The learned potential PET-MAD proposed forms at the interface from 47 starts. r²SCAN+rVV10 relaxed 9 of those forms, mostly the likeliest to be lowest. The perfect crystal, in a cell of 128 sites, was searched likewise. The starts had the guest both on sites and in holes, and an atom that it replaces goes to the perfect crystal. A guest beside a vacancy wasn't tried, and a large one may lie lower there. Nor was it tried on the sites of the C or inside that, where it may lie lower. Relaxations ran to 0.015 eV/Å, looser than the program's default, on 4 k-points with a Gaussian smearing of 0.25 eV. Each energy is a single point on 28 k-points, at a smearing of 0.15 eV, with a search for lower electronic states, extrapolated to no smearing. In those the program solves a few k-points and interpolates to the rest, which isn't its default, and the search's trials take a coarser mesh. The other cells' meshes are about as dense. The other methods are such single points on r²SCAN+rVV10's lowest structures, scaled to their own volume of Mo: rev-vdW-DF2 (390 eV, lengths × 1.0015) and RPBE+D4 (390 eV, lengths × 0.9959). Neighbours are an element's atoms up to 1.25 times as far as its nearest. A segregation energy is a form's energy less that of the guest's lowest form in the perfect crystal, so a negative one means that the interface binds it. Whether the guest would dissolve or precipitate isn't tested.", "known_errors": "In our tests on 6 cases at interfaces, twice the area moved the lowest segregation energy by 0.04 eV on average (8% of the mean size, and at most 0.11 eV), and the change in the work of separation by 0.07 eV on average (8% of the mean size, and at most 0.18 eV). Harder searches on other potentials found a form over 0.05 eV lower, in the bulk or at the interface, in none of 20 random cases, and on the faces in 4 of 20. None of those tests had a compound wire or SiO2. ", "lab_check": "Too few measurements could be compared to pass or fail our segregation energies at interfaces. Against the only one, a loosely measured enthalpy at Al's interface with Al₂O₃, r²SCAN bound the guest too weakly, by 57% of the measured size.", "clean_interface": {"method": "r²SCAN+rVV10", "surface_cells_of_wire_and_partner": [16, 22], "angle_between_their_shortest_lattice_vectors_deg": 6.2, "wire_strain_percent": 0, "partner_principal_strains_percent": [-0.1, -2.6], "wire_thickness_A": 13.3, "partner_thickness_A": 5.9, "wire_atoms_in_a_full_layer": 16, "wire_atoms_added_at_the_interface": 0, "wires_outer_layers": [{"atoms": 16, "spacing_from_the_partners_first_layer_A": 2.43}], "pairs_across_the_interface": {"Mo-C": {"shortest_A": 2.25, "within_2.76_A": {"pairs_per_nm2": 33.1, "mean_A": 2.51}}}, "work_of_separation_J_m2": 0.99, "work_of_parting_one_layer_within_the_wire_J_m2": 6.68, "found_by": "learned potentials' searches over translations and the number of the wire's atoms, with the lowest forms relaxed in r²SCAN+rVV10. The orientation and termination were chosen, and the interface was kept sharp."}, "doubts": ["Some of these results are doubtful; see the notes after them."], "in_the_perfect_crystal": [{"form": "in place of Mo", "r²SCAN+rVV10": {"site_without_the_guest": {"neighbours": "14 Mo at a mean 2.90 Å", "Voronoi_volume_A3": 15.5}, "guest_to_neighbours_A": {"Mo": [2.73, 2.73, 2.73, 2.73, 2.73, 2.73, 2.74, 2.74, 3.13, 3.13, 3.13, 3.13, 3.13, 3.13]}, "guest_Voronoi_volume_A3": 15.6, "largest_move_of_the_host_A": 0.01, "guest_Bader_charge_e": 1.2, "guest_Hirshfeld_moment_muB": 0.0}, "rev-vdW-DF2": {"guest_Hirshfeld_moment_muB": 0.0}, "RPBE+D4": {"guest_Hirshfeld_moment_muB": 0.0}}], "at_the_interface": [{"form": "in place of Mo, 1.2 Å from the plane", "such_places_per_nm2": 0.89, "r²SCAN+rVV10": {"site_without_the_guest": {"neighbours": "10 Mo at a mean 2.86 Å and 9 C at a mean 3.31 Å", "Voronoi_volume_A3": 16.4}, "guest_off_that_site_A": 0.56, "guest_to_neighbours_A": {"C": [2.42, 2.43, 2.49, 2.57, 2.62, 2.76], "Mo": [2.78, 2.79, 2.84, 2.85, 3.09, 3.11, 3.17, 3.21, 3.39]}, "guest_Voronoi_volume_A3": 15.7, "largest_move_of_the_host_A": 0.2, "guest_Bader_charge_e": 1.19, "guest_Hirshfeld_moment_muB": 0.0, "segregation_energy_eV": -0.6}, "rev-vdW-DF2": {"guest_Hirshfeld_moment_muB": 0.0}, "RPBE+D4": {"guest_Hirshfeld_moment_muB": 0.0}}, {"form": "in place of Mo, 1.2 Å from the plane", "such_places_per_nm2": 0.89, "r²SCAN+rVV10": {"site_without_the_guest": {"neighbours": "5 C at a mean 2.86 Å and 10 Mo at a mean 2.89 Å", "Voronoi_volume_A3": 15.6}, "guest_to_neighbours_A": {"C": [2.38, 2.51, 2.52, 2.72, 2.92], "Mo": [2.76, 2.77, 2.78, 2.8, 2.9, 2.94, 3.13, 3.2, 3.27, 3.32]}, "guest_Voronoi_volume_A3": 15.5, "largest_move_of_the_host_A": 0.15, "guest_Bader_charge_e": 1.19, "guest_Hirshfeld_moment_muB": 0.0, "segregation_energy_eV": -0.57}}, {"form": "in place of Mo, 1.3 Å from the plane", "such_places_per_nm2": 0.89, "r²SCAN+rVV10": {"site_without_the_guest": {"neighbours": "4 C at a mean 2.54 Å and 10 Mo at a mean 2.87 Å", "Voronoi_volume_A3": 14.3}, "guest_to_neighbours_A": {"C": [2.25, 2.36, 2.64, 2.71], "Mo": [2.71, 2.72, 2.73, 2.74, 2.75, 2.76, 3.13, 3.14, 3.14, 3.16]}, "guest_Voronoi_volume_A3": 14.4, "largest_move_of_the_host_A": 0.15, "guest_Bader_charge_e": 1.22, "guest_Hirshfeld_moment_muB": 0.0, "segregation_energy_eV": -0.57}}, {"form": "in place of Mo, 1.2 Å from the plane", "such_places_per_nm2": 0.89, "r²SCAN+rVV10": {"site_without_the_guest": {"neighbours": "4 C at a mean 2.68 Å and 10 Mo at a mean 2.89 Å", "Voronoi_volume_A3": 15.1}, "guest_to_neighbours_A": {"C": [2.35, 2.49, 2.57, 2.91, 2.93], "Mo": [2.76, 2.76, 2.77, 2.79, 2.83, 2.87, 3.12, 3.18, 3.22, 3.25]}, "guest_Voronoi_volume_A3": 15.3, "largest_move_of_the_host_A": 0.12, "guest_Bader_charge_e": 1.19, "guest_Hirshfeld_moment_muB": 0.0, "segregation_energy_eV": -0.56}}, {"form": "in place of Mo, 0.6 Å from the plane (the roomiest site)", "such_places_per_nm2": 0.89, "r²SCAN+rVV10": {"site_without_the_guest": {"neighbours": "10 Mo at a mean 2.86 Å and 10 C at a mean 3.43 Å", "Voronoi_volume_A3": 16.6}, "guest_off_that_site_A": 0.64, "guest_to_neighbours_A": {"C": [2.45, 2.45, 2.46, 2.47, 2.59, 2.62], "Mo": [2.79, 2.81, 2.84, 2.84, 3.13, 3.15, 3.2, 3.21, 3.45, 3.48]}, "guest_Voronoi_volume_A3": 15.7, "guest_Bader_charge_e": 1.19, "guest_Hirshfeld_moment_muB": 0.0, "segregation_energy_eV": -0.55}}, {"form": "in place of Mo, 1.3 Å from the plane (the tightest site)", "such_places_per_nm2": 0.89, "r²SCAN+rVV10": {"site_without_the_guest": {"neighbours": "3 C at a mean 2.43 Å and 10 Mo at a mean 2.87 Å", "Voronoi_volume_A3": 14.2}, "guest_to_neighbours_A": {"C": [2.27, 2.3, 2.72, 2.77, 2.77], "Mo": [2.71, 2.71, 2.74, 2.75, 2.76, 2.76, 3.14, 3.15, 3.15, 3.15]}, "guest_Voronoi_volume_A3": 14.4, "largest_move_of_the_host_A": 0.41, "guest_Bader_charge_e": 1.23, "guest_Hirshfeld_moment_muB": 0.0, "segregation_energy_eV": -0.54}}, {"form": "in place of Mo, 1.2 Å from the plane", "such_places_per_nm2": 0.89, "r²SCAN+rVV10": {"site_without_the_guest": {"neighbours": "4 C at a mean 2.57 Å and 10 Mo at a mean 2.87 Å", "Voronoi_volume_A3": 14.5}, "guest_to_neighbours_A": {"C": [2.26, 2.43, 2.6, 2.71], "Mo": [2.71, 2.72, 2.74, 2.75, 2.76, 2.77, 3.11, 3.15, 3.16, 3.18]}, "guest_Voronoi_volume_A3": 14.6, "largest_move_of_the_host_A": 0.1, "guest_Bader_charge_e": 1.21, "guest_Hirshfeld_moment_muB": 0.0, "segregation_energy_eV": -0.54}}], "lowest_form": {"segregation_energy_eV": {"r²SCAN+rVV10": -0.6, "rev-vdW-DF2": -0.52}}, "cohesion": {"method": "The cell is parted between its two materials by 13 Å of vacuum, with a dipole correction, and relaxed. The change in the work of separation is the guest's energy on the faces less that in its lowest form at the interface (Rice and Wang's measure), so a positive one strengthens it and a negative one embrittles it. This is ideal brittle parting, with no plasticity, and it matters only as far as the guest gathers there. r²SCAN+rVV10 relaxed 5 of the potential's forms on the faces. The two materials stay joined at the cell's second interface.", "lab_check": "This sort missed its lab check, of the sign of a guest's effect on adhesion. With the guest in the lowest form that counted on either face, r²SCAN (in some cases r²SCAN+rVV10) had the right sign in 12 of 13 cases where it lowers a measured adhesion, and in 6 of 11 where it raises one (3 of 11 before we found values on oxides' faces unsound, and stopped counting them). With the guest kept on the wire's face those were 9 of 13 and 9 of 11. Most of the measurements are loose, and a bare face can be far more reactive than a real one.", "doubts": ["Some of these results are doubtful; see the notes after them."], "with_the_guest_on_the_face_of_the_wire": {"form": "in place of Mo, in the outermost plane of the face of Mo", "r²SCAN+rVV10": {"site_without_the_guest": {"neighbours": "10 Mo at a mean 2.86 Å"}, "guest_to_neighbours_A": {"Mo": [2.74, 2.74, 2.76, 2.76, 2.76, 2.77, 3.13, 3.13, 3.13, 3.13]}, "largest_move_of_the_host_A": 0.15, "guest_Bader_charge_e": 1.06, "guest_Hirshfeld_moment_muB": 0.0, "change_in_work_function_eV": -0.01, "segregation_energy_eV": -0.17}, "rev-vdW-DF2": {"guest_Hirshfeld_moment_muB": 0.0}, "RPBE+D4": {"guest_Hirshfeld_moment_muB": 0.0}, "change_in_work_of_separation_eV_per_guest": {"r²SCAN+rVV10": 0.42, "rev-vdW-DF2": 0.38}, "at_this_coverage": {"r²SCAN+rVV10": {"J_m2": 0.06, "percent_of_the_clean_work": 6.1}}}, "with_the_guest_on_the_face_of_the_other_material": {"form": "added, 1.4 Å beyond the outermost plane of the face of C", "r²SCAN+rVV10": {"guest_to_neighbours_A": {"C": [2.33, 2.34, 2.36, 2.36, 2.37, 2.37]}, "largest_move_of_the_host_A": 0.17, "guest_Bader_charge_e": 0.79, "guest_Hirshfeld_moment_muB": 2.64, "change_in_work_function_eV": -0.3, "segregation_energy_eV": 4.34}, "rev-vdW-DF2": {"guest_Hirshfeld_moment_muB": 2.52}, "RPBE+D4": {"guest_Hirshfeld_moment_muB": 2.53}, "change_in_work_of_separation_eV_per_guest": {"r²SCAN+rVV10": 4.93, "rev-vdW-DF2": 5.07, "RPBE+D4": 4.7}, "at_this_coverage": {"r²SCAN+rVV10": {"J_m2": 0.71, "percent_of_the_clean_work": 71.4}}, "agreement": "The methods agree on the sign. In r²SCAN+rVV10, rev-vdW-DF2 and RPBE+D4 it raises the work of this parting, which isn't the easiest. They span 0.37 eV, or 7% of the largest."}, "notes_on_the_results": {"doubts": ["The host's moves on the faces count from a stored cell, which moves by up to 0.4 Å with no guest.", "In RPBE+D4, on the faces, the program questioned a state or an energy (dispersion_reference_change)."]}}, "structure": {"about": "The lowest form at the interface, relaxed in r²SCAN+rVV10, in Å, from the guest outwards. The interface is normal to z.", "cell": [[1.815, 10.267, 0.0], [-9.982, 5.133, 0.0], [1.536, -0.864, 19.158]], "atoms": "Ti 0.00 0.00 0.00; C -0.80 0.97 2.07; C -1.20 -0.36 2.08; C 0.57 1.26 2.07; C 1.53 0.25 2.05; C -0.24 -1.36 2.23; C 1.14 -1.07 2.27; Mo 2.73 0.03 -0.51; Mo 0.88 -2.59 -0.57; Mo -0.98 2.62 -0.48; Mo -2.80 0.01 -0.55; Mo 0.85 1.31 -2.66; Mo -0.95 -1.25 -2.69; Mo 1.76 2.59 -0.51; C -1.76 1.97 1.80; C -2.57 -0.65 1.80; Mo -1.84 -2.57 -0.55; C 0.97 2.58 1.87; Mo 1.72 -1.25 -2.64; C 2.89 0.55 1.80; Mo -1.82 1.28 -2.66; C -0.63 -2.70 2.14; C 2.12 -2.07 2.26; C -2.96 -1.99 1.66; C -3.15 1.67 1.69; C -3.55 0.33 1.72; C -1.36 3.30 1.76; C -1.97 -2.98 1.79; C 0.01 3.60 1.79; C 2.33 2.91 1.83; C 3.29 1.90 1.69; C 3.87 -0.44 1.74; C 0.34 -3.69 2.27; C 3.47 -1.78 1.93; Mo 3.57 -2.53 -0.51; C 1.72 -3.40 2.33; Mo -3.70 2.59 -0.59; Mo 3.56 1.30 -2.72; Mo -0.03 -3.83 -2.70; Mo -0.04 3.86 -2.70; Mo -3.67 -1.24 -2.73; Mo -0.04 0.02 -4.92; C -2.34 4.31 1.62; C -4.35 -2.30 1.61; C -2.37 -4.33 1.64; C -4.14 2.67 1.68; Mo 4.52 2.57 -0.58; C -4.95 0.04 1.70; Mo 0.84 5.15 -0.52; Mo -4.59 -2.51 -0.62; C 0.42 4.94 1.80; C -0.20 -0.03 5.37; Mo 4.47 -1.27 -2.73; C -0.05 -5.01 2.03; Mo 2.68 -3.83 -2.71; C 4.67 2.22 1.68; Mo 2.68 3.89 -2.69; Mo -2.75 -3.83 -2.73; Mo 1.75 -5.15 -0.53; Mo -2.77 3.86 -2.75; Mo -4.59 1.31 -2.73; C 5.25 -0.13 1.64; C 0.20 1.30 5.37; C 4.45 -2.76 1.82; Mo -1.89 5.20 -0.61; C 2.68 -4.40 2.12; C -1.58 -0.35 5.37; Mo 0.87 -2.54 -4.93; Mo 2.67 0.02 -4.93; C 0.79 -1.04 5.48; Mo -0.96 2.58 -4.93; Mo -2.77 0.03 -4.94; C -3.74 4.01 1.56; C -0.78 2.31 5.18; C -5.35 -1.30 1.59; Mo 1.76 2.58 -4.92; C -1.99 -1.69 5.22; C -2.55 0.67 5.22; Mo -1.85 -2.54 -4.93; C 1.59 1.59 5.44; C -2.14 2.00 5.14; C 0.39 -2.37 5.42; C 2.19 -0.74 5.48; C 5.65 1.21 1.54; C 2.59 0.59 5.38; C 4.04 -4.10 1.86; C -1.00 -2.68 5.35; C -1.94 5.63 1.63; C -3.33 -1.99 4.86; C -0.38 3.63 5.07; C 0.92 -6.02 1.96; C 1.99 2.93 5.35; C -3.90 0.34 5.09; C 2.28 -5.71 1.95; C 3.18 -1.75 5.37; C -4.30 -0.98 4.83; C 1.39 -3.37 5.50; Mo 3.57 -2.54 -4.93; C -3.10 3.02 5.03; C 1.00 3.92 5.27; C 3.98 0.90 5.26; Mo -3.68 2.58 -4.94; C -1.40 -4.02 5.18; Mo 4.46 -5.08 -0.56; C -1.34 4.63 4.79; C -3.72 -3.31 4.64; C 2.78 -3.08 5.41; Mo -4.57 5.14 -0.61; C -2.71 4.33 4.75; C 3.39 3.22 5.28; C 4.38 2.24 5.11; C 4.96 -0.09 5.14; C 4.56 -1.43 5.32; Mo 4.48 2.59 -4.94; Mo 0.86 5.15 -4.93; Mo -4.58 -2.55 -4.95; C 0.99 -4.71 5.39; C -0.41 -5.00 5.30; Mo 0.86 1.30 -7.15; Mo -0.96 -1.26 -7.15; Mo 1.76 -5.11 -4.94; C -4.45 2.70 5.20; Mo -1.86 5.15 -4.95; Mo -5.49 0.02 -4.95; C -2.93 6.63 1.52; Mo 1.77 -1.27 -7.16; Mo -1.87 1.30 -7.16; C 3.76 -4.09 5.22; Mo -0.30 0.40 7.63; C 3.24 -6.72 1.69; C -0.94 5.96 4.81; Mo 3.58 -6.38 -2.75; C 5.73 2.53 4.77; Mo -3.68 6.44 -2.77; Mo 0.58 -2.17 7.66; Mo 2.39 0.45 7.64; C 1.98 -5.70 5.31; C -3.68 5.34 4.77; Mo 3.58 1.30 -7.17; Mo -0.06 -3.83 -7.15; Mo -0.04 3.86 -7.15; Mo -3.04 0.42 7.55; Mo -2.16 -2.11 7.57; Mo -3.68 -1.27 -7.17; C 3.36 -5.41 5.12; C 5.12 -3.78 5.19; Mo -1.25 2.98 7.55; Mo 1.48 3.01 7.62; Mo -4.59 5.15 -4.95; Mo 2.68 -3.83 -7.17; Mo 4.49 -1.27 -7.18; Mo 3.27 -2.10 7.63; Mo 2.67 3.87 -7.17; Mo -2.77 -3.84 -7.17; Mo -2.78 3.87 -7.17; Mo -4.60 1.31 -7.18; C -3.29 6.66 4.60; Mo -1.27 -4.68 7.59; Mo -3.97 3.01 7.54; Mo 1.48 -4.72 7.63; C 4.32 -6.41 4.83; Mo 5.12 0.41 7.55; Mo 4.23 2.98 7.57; Mo -4.87 -2.13 7.62; Mo -0.05 0.02 -9.34; Mo -2.14 5.58 7.62; Mo 0.86 -2.55 -9.36; Mo -0.96 2.58 -9.36; Mo 2.70 0.02 -9.39; Mo -2.80 0.01 -9.38; Mo 4.20 -4.67 7.56; Mo 1.78 2.59 -9.39; Mo -1.89 -2.56 -9.38; Mo 3.58 -6.40 -7.18; Mo -3.69 6.44 -7.18; Mo 3.58 -2.56 -9.42; Mo -3.68 2.59 -9.43; Mo 0.85 5.14 -9.39; Mo 4.49 2.60 -9.42; Mo -4.60 -2.56 -9.40; Mo 1.76 -5.11 -9.39; Mo -1.86 5.14 -9.39; Mo -5.51 0.02 -9.42; Mo -4.58 5.15 -9.42"}, "notes_on_the_results": {"doubts": ["In RPBE+D4, at the interface, the program questioned a state or an energy (dispersion_reference_change)."]}, "run_times": ["r²SCAN+rVV10 stresses of the perfect crystal, for its lattice, in the DFT code (1 atoms): 11 s on 16 vCPUs (AMD EPYC).", "relaxations with the learned potential PET-MAD, which propose the guest's sites, 3 runs (128 to 184 atoms): 85 to 228 s each on 16 vCPUs (AMD EPYC).", "r²SCAN+rVV10 relaxation, 15 runs (128 to 184 atoms): 210 to 2,432 s each on 8 vCPUs (AMD EPYC, Intel Xeon).", "r²SCAN+rVV10 single point, with a search for lower electronic states, in the DFT code (128 atoms): 28 s on one H200.", "r²SCAN+rVV10 single point, with a search for lower electronic states, in the DFT code, 14 runs (128 to 185 atoms): 34 to 110 s each on one H100.", "rev-vdW-DF2 stresses of the perfect crystal, for its lattice, in the DFT code (1 atoms): 12 s on 16 vCPUs (AMD EPYC).", "rev-vdW-DF2 single point, with a search for lower electronic states, in the DFT code, 6 runs (128 to 185 atoms): 22 to 37 s each on one H100.", "rev-vdW-DF2 single point, with a search for lower electronic states, in the DFT code (128 atoms): 175 s on 16 vCPUs (Intel Xeon).", "RPBE+D4 stresses of the perfect crystal, for its lattice, in the DFT code (1 atoms): 9 s on 16 vCPUs (AMD EPYC).", "RPBE+D4 single point, with a search for lower electronic states, in the DFT code, 6 runs (128 to 185 atoms): 21 to 42 s each on one H100.", "RPBE+D4 single point, with a search for lower electronic states, in the DFT code (128 atoms): 310 s on 16 vCPUs (Intel Xeon).", "r²SCAN+rVV10 relaxation, 8 runs (184 to 185 atoms): 18 to 54 s each on one H100."]}